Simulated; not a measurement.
{"formula": "Pd5AgP", "space_group": "P4/mmm", "property": "optical response and colour of a metal", "method": {"name": "r²SCAN", "program": "dft", "known_error": "In our tests on 21 metals, its reflectance near 633 nm missed the measured one by 4 percentage points in the median, but by 19 to 28 in copper, TiN and AuAl₂, and in an earlier test by 38 in VN."}, "notes": ["The spectrum is that of independent particles, without local fields or spin–orbit coupling. The free electrons' damping isn't calculated, but taken as 0.1 eV. The transitions between bands are smeared by 0.1 eV, and their lifetimes, which would smooth peaks and dips, are left out.", "A reflectance is a flat surface's at normal incidence, and the colour is that of its mirror reflection in daylight. They and ε are means over polarisations. The film is free-standing and has that mean ε, and the sunlight is AM1.5G. The sphere is far smaller than the wavelength, and a value for a range is a mean over photon energy.", "The lowest plasmon is taken as the first energy at which ε₁ rises through zero with an ε₂ under 2, or under 5 if that zero is sharp."], "structure": {"cell": {"a": 3.927, "c": 6.932}, "sites": [["Pd", "1a", 0, 0, 0], ["Pd", "4i", 0, 0.5, 0.2995], ["Ag", "1c", 0.5, 0.5, 0], ["P", "1b", 0, 0, 0.5]], "relaxed_in": "r²SCAN", "starting_structure": "a calculated one from the Materials Project"}, "values": {"unscreened_plasma_energy_of_free_electrons_eV": 4.99, "least_unscreened_plasma_energy_over_polarisations_eV": 4.83, "polarisation_of_plasmon_and_onset": "none, as they are those of the mean ε", "lowest_plasmon_eV": null, "interband_onset_eV": null, "reflectance_percent": {"450 nm": 51, "550 nm": 55, "633 nm": 57, "650 nm": 58}, "permittivity_at_633_nm": {"ε1": -4.5, "ε2": 17}, "interband_ε2": {"0.5 eV": 42, "0.75 eV": 40, "1 eV": 38, "1.25 eV": 31, "1.5 eV": 24, "2 eV": 17, "3 eV": 13, "5 eV": 4.7}, "plasmonic_quality_−ε1/ε2_at_633_nm": 0.26, "colour_CIELAB": {"L*": 79, "a*": 1, "b*": 3, "C*": 3}, "sunlight_absorbed_by_an_opaque_piece_percent": 38, "daylight_through_a_10_nm_film_percent": 27, "width_of_hyperbolic_range_eV": 0.0, "absorption_of_a_small_sphere_in_water_um2_per_um3": {"400 to 700 nm": 18, "700 to 1350 nm": 5.1}, "mean_interband_ε2_from_800_to_2500_nm": 35}, "ground_state": {"method": "r²SCAN", "program": "dft", "energy_above_hull_meV_per_atom": 6, "magnetic_order": "none"}, "notes_on_the_results": {"notes": ["The free electrons' plasma energy is 4.99 eV (5.1 across c and 4.8 along c). The mean ε₁ first rises through zero at 6.11 eV, but with an ε₂ of 3.8 that is too damped to count as a plasmon. With such a loss a zero counts only if its width is under a fifth of its energy, and this one's is more than that energy. The mean ε has no plasmon up to 24 eV.", "The mean ε₂ of the transitions between bands is already over 1 at 0.3 eV, the lowest energy that is looked at, so no onset is given.", "At 633 nm, by axis, ε is −7.0 + 17i across c and 0.43 + 17i along c. Depending on the polarisation, it reflects 61% across c and 50% along c, a contrast of 10 points by the unrounded values.", "The absorption of a small sphere of it in water has no strong, clear peak between 0.5 and 5 eV, but rises to 92 μm² per μm³ by 5 eV. The sphere's plasmon needs ε₁ near −3.5 and a small ε₂.", "From 1.93 eV to 2.41 eV, ε₁ is negative for one polarisation and positive for another, and that is the widest of several such stretches. But to count as hyperbolic it has to be larger in size than ε₂ in both, and no such range is 0.05 eV wide. Within that stretch it comes nearest at 2.11 eV, where ε is −6.3 + 16i across c and 1.4 + 18i along c."]}, "run_times": {"this_property": ["r²SCAN single point with independent-particle optics (7 atoms, 576 k-points, 58 empty bands): 7.4 min on 4 vCPUs (AMD EPYC 9R45)."]}}